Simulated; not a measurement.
{"formula": "Mg2Al2Te2Se3", "space_group": "P-3m1", "property": "Seebeck coefficient against doping and temperature", "of": {"carriers": "holes"}, "method": {"name": "Boltzmann equation at a constant relaxation time, on HSE06's bands with spin–orbit coupling, as our own script fitted them to its levels and r²SCAN's", "program": "The DFT code and BoltzTraP2 26.3.1", "known_error": "In our only tests with gaps over 1 eV in r²SCAN, on three oxides and TiCoSb, whose gaps reach 2.2 eV, it fell short of all 14 measured coefficients, typically by a third. Our checks add no k-points between the lines that a note describes, so a value can occasionally be off by several times what they show, above all where many bands cross near an edge, as in a supercell."}, "notes": ["Each mass is that of one parabolic band with as many holes and the same conductivity or Seebeck coefficient.", "While one sign of carrier conducts, the coefficient depends on how the relaxation time changes with energy, and not on its length. The second set of values has scattering in proportion to the density of states, which in doped crystals missed measurements by more, nearly always falling short, and sometimes had the wrong sign.", "Doping only moves the Fermi level in the static crystal's bands, which is crude at 10²¹ per cm³. Phonon drag and polarons are left out, and whether the crystal can be so doped or so heated isn't calculated.", "The remaining notes are on the crystal's structure and ground state.", "The gap in r²SCAN+rVV10 is typically 20 to 30% too narrow, by our tests.", "With spin–orbit coupling a gap in r²SCAN+rVV10 is usually too narrow, so it needn't be nearer the real one than the gap without."], "caution": "Some of these results are doubtful; see the notes after them.", "structure": {"cell": {"a": 4.038, "c": 16.566}, "sites": [["Mg", "2d", "1/3", "2/3", 0.0943], ["Al", "2d", "1/3", "2/3", 0.6854], ["Te", "2d", "1/3", "2/3", 0.3907], ["Se", "1a", 0, 0, 0], ["Se", "2d", "1/3", "2/3", 0.8241]], "relaxed_in": "r²SCAN+rVV10", "starting_structure": "a calculated one, made by putting other elements into a structure from the Materials Project or the Crystallography Open Database and relaxing it with the learned potential PET-OMat"}, "values": {"net_doping_per_cm3": [1e+18, 1e+19, 1e+20, 1e+21], "seebeck_coefficient_microvolt_per_K": {"300 K": [460, 266, 116, 66], "600 K": [608, 412, 238, 108], "900 K": [693, 496, 306, 141]}, "seebeck_coefficient_with_scattering_by_density_of_states_microvolt_per_K": {"300 K": [403, 207, 34, 47], "600 K": [508, 311, 132, 64], "900 K": [586, 389, 203, 79]}, "seebeck_coefficient_by_axis_microvolt_per_K": {"a": {"300 K": [460, 265, 115, 66], "600 K": [607, 411, 237, 108], "900 K": [692, 495, 305, 140]}, "c": {"300 K": [478, 300, 204, 57], "600 K": [663, 466, 280, 122], "900 K": [734, 536, 341, 168]}}, "conductivity_over_relaxation_time_1e18_per_ohm_m_s": {"300 K": [0.03, 0.28, 2.0, 15], "600 K": [0.019, 0.19, 1.7, 15], "900 K": [0.016, 0.16, 1.5, 14]}, "conductivity_over_relaxation_time_by_axis_1e18_per_ohm_m_s": {"a": {"300 K": [0.044, 0.42, 2.9, 22], "600 K": [0.028, 0.28, 2.5, 22], "900 K": [0.023, 0.23, 2.3, 20]}, "c": {"300 K": [0.0011, 0.01, 0.093, 1.1], "600 K": [0.0011, 0.011, 0.11, 1.1], "900 K": [0.0011, 0.011, 0.11, 1.1]}}, "fermi_level_below_the_valence_band_top_eV": {"300 K": [-0.08, -0.02, 0.06, 0.23], "600 K": [-0.23, -0.11, 0.02, 0.21], "900 K": [-0.42, -0.24, -0.05, 0.19]}, "conductivity_mass_in_electron_masses": {"300 K": [0.94, 0.99, 1.4, 1.9], "600 K": [1.5, 1.5, 1.7, 1.9], "900 K": [1.8, 1.8, 1.8, 2.0]}, "seebeck_mass_in_electron_masses": {"300 K": [0.77, 0.77, 0.93, 2.2], "600 K": [1.2, 1.2, 1.4, 2.0], "900 K": [1.6, 1.6, 1.7, 1.9]}, "highest_power_factor_over_relaxation_time_1e10_W_per_m_K2_s": {"300 K": 6.8, "600 K": 18, "900 K": 28}, "doping_at_that_power_factor_per_cm3": {"300 K": 8e+20, "600 K": 8e+20, "900 K": 9e+20}, "seebeck_coefficient_at_that_power_factor_microvolt_per_K": {"300 K": 78, "600 K": 122, "900 K": 149}, "with_a_coefficient_of_at_least_100_microvolt_per_K": {"highest_power_factor_over_relaxation_time_1e10_W_per_m_K2_s": {"300 K": 5.2}, "doping_at_that_power_factor_per_cm3": {"300 K": 4e+20}, "seebeck_coefficient_at_that_power_factor_microvolt_per_K": {"300 K": 100}}, "gap_of_these_bands_eV": 2.43}, "ground_state": {"method": "r²SCAN+rVV10", "program": "dft", "energy_above_hull_meV_per_atom": 3, "magnetic_order": "none"}, "notes_on_the_results": {"notes": ["The bands are r²SCAN's, corrected by a fit to HSE06's own levels at 38 k-points. Near the edges the fit misses a point that is left out of it by about 2 meV, on average.", "The bands have a gap of 2.43 eV, against a gap of 2.08 eV in r²SCAN with spin–orbit coupling.", "The sums count the calculated bands' states within 1.2 eV of the band edges, with BoltzTraP2's limit on the Fermi function's argument (fd._FD_XMAX) set to 60. For the second set, our script finds the mean squared velocity at each energy in bins of 0.005 meV, on up to eight randomly shifted k-meshes.", "BoltzTraP2 interpolated the bands from 1,541 k-points that symmetry leaves distinct, and misses further points near the edges by about 1 meV. The crystal's lattice planes lie up to 16.6 Å apart, so each k-point near a band edge was put on a line of 16 across the zone, at right angles to those planes. As a check, the sums were repeated with lines of half as many, and with a Fourier series that is smoother from one line to the next, each time with other random shifts. That changes the given tables of Seebeck coefficients and conductivities by 2% or less, with a coefficient's size taken as at least 86 μV/K and at most 500.", "The values without an axis are for grains of all orientations side by side. It can conduct under 5% as well along c as it does at best, so the coefficient there is of little use.", "The highest power factor is sought among the dopings of 10¹⁷ to 10²¹ per cm³ that give the coefficient the carriers' own sign, and leave the Fermi level within 0.5 eV of the gap. At 300 K its coefficient is under 100 μV/K in size, so the carriers' own conduction of heat would leave a poor thermoelectric."]}, "run_times": {"this_property": ["r²SCAN single point, 2 runs (9 atoms): 10 s (225 k-points) and 18 s (72 k-points) on 4 vCPUs (Intel Xeon).", "r²SCAN single point with band energies, 2 runs (9 atoms, 72 k-points): 10 s (bands at 11 k-points) and 12 s (bands at 60 k-points) on 4 vCPUs (Intel Xeon 6975P-C).", "r²SCAN+SOC single point with band energies, 5 runs (9 atoms, 72 k-points): from 8 s (bands at 4 k-points) to 26 s (bands at 116 k-points) on 16 vCPUs (AMD EPYC), summing to 88 s.", "r²SCAN+SOC single point with band energies (9 atoms, 72 k-points, bands at 3 k-points): 22 s on 4 vCPUs (AMD EPYC).", "Gaussian-process model of a hybrid's correction to the bands, 3 runs: 1 to 2 s each on 4 vCPUs (AMD EPYC), summing to 5 s.", "HSE06+SOC single point with band energies, 2 runs (9 atoms, 16 k-points, light settings): 2.8 min (bands at 15 k-points) and 3.3 min (bands at 19 k-points) on 16 vCPUs (AMD EPYC).", "r²SCAN+SOC single point with band energies, 10 runs (9 atoms, 72 k-points): from 54 s to 79 s (both of those: bands at 130 k-points) on 16 vCPUs (Intel Xeon), summing to 11 min.", "BoltzTraP2, band interpolation and Boltzmann transport, 3 runs (9 atoms, 14 bands): from 23 s (777 irreducible k-points) to 77 s (1,541 irreducible k-points) on 4 vCPUs (AMD EPYC), summing to 2.4 min.", "Together these used 5.2 vCPU-hours."]}}